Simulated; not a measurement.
{"formula": "TeO2", "space_group": "P4_12_12", "property": "the gap and the moments in a hybrid functional", "method": {"name": "a hybrid functional, starting from the crystal as relaxed in r²SCAN", "program": "dft", "settings": {"hybrid": "B3LYP"}, "run_in": "B3LYP", "as_run": ["The DFT code calculated the crystal as relaxed in r²SCAN, with no atom moved, in B3LYP, which has 20% exact exchange at every range, with parameters fitted to molecules."], "in_general": "Bands and any moments are made self-consistent in the hybrid from the ground state's magnetic order, with atoms held and without spin–orbit coupling. The less a crystal screens, the more exact exchange it needs. In our tests against 125 nonmagnetic solids' measured gaps, HSE06 was mostly nearer where PBE0 gave under 5 eV, which averaged 0.5 too wide. PBE0 was nearer above. Beyond 6.5 eV both fell short. The DFT code gives the levels and the moments, and our own scripts find the band edges among them."}, "notes": ["The DFT code calculated the crystal as relaxed in r²SCAN, with no atom moved, in B3LYP, which has 20% exact exchange at every range, with parameters fitted to molecules."], "values": {"band_gap_by_B3LYP_in_eV": 4.59}, "structure": {"cell": {"a": 4.845, "c": 7.7}, "sites": [["Te", "4a", 0.0299, 0.0299, 0], ["O", "8b", 0.1392, 0.2618, 0.1841]], "relaxed_in": "r²SCAN", "starting_structure": "a measured one from the Crystallography Open Database"}, "notes_on_the_results": {"notes": ["Band gap (B3LYP): 4.59 eV, indirect, from a point near k = (0.33, 0, 0) to a point near k = (0.25, 0.25, 0). The least direct gap is 4.66 eV, at a point near k = (0.24, 0.24, 0). r²SCAN's own gap is 3.43 eV, and its least direct gap is 3.50 eV. Here k is in the reciprocal axes of the conventional cell."]}, "run_times": {"this_calculation": ["B3LYP single point with band energies (12 atoms, 32 k-points, bands at 2 k-points): 20 s on 16 vCPUs (AMD EPYC)."]}}